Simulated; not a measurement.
{"step": "Al(CH3CH(CH2)CH3)2(CH3O)* → Al(CH3CH(CH2)CH3)2* + CH3O*", "abbreviations": {"CH3CH(CH2)CH3": "isobutyl, C4H9"}, "face": "D0₂₃-ZrAl₃(110)", "about": "Part of a network of reactions for the thermal atomic layer deposition of ZrAl3 on itself. The slab was cut from the crystal at rev-vdW-DF2's lattice (a = 4.007, c = 17.296 Å), and is 8.6 Å thick, with its lowest 57% of atoms held and Al outermost. In rev-vdW-DF2 it had the lowest surface energy of 26 endings of 5 low-index faces that aren't polar, each in its smallest cell, at chemical potentials midway between those of the film's equilibria with its two neighbouring solids. In rev-vdW-DF2's tests of this slab with Cl, CO and an adatom, a finer k-mesh than the energies' moved an energy of adsorption by up to 0.03 eV (1.9%), a wider cell (where the site was the same) by 0.01 eV (0.7%), and more held layers by 0.05 eV (3.6%), where the percentages are of those energies' mean size. The film is taken to be this form of the crystal, though it may grow in another, or be amorphous.", "method": "Plane-wave PAW DFT in our DFT code. rev-vdW-DF2 made the structures and vibrations, from starts that learned potentials proposed, and r²SCAN+rVV10, optB88-vdW and RPBE are single points on those structures. optB88-vdW is close kin to rev-vdW-DF2, so their agreement shows little, and RPBE has no dispersion, so it binds large fragments too weakly. A star marks what is adsorbed. Each fragment is alone in its cell on a clean face, where a film that grows is crowded and rough. Energies are electronic, with no zero-point energy unless they say so. The slab is Al110Zr30, with its lowest 80 atoms held, in a cell of 2.45 nm² by 27.5 Å, with a dipole correction. Its k-mesh is 2×2 shifted for structures and 2×2 shifted for energies, which are extrapolated from a Gaussian smearing of 0.2 eV. Each energy had a search for lower electronic states. rev-vdW-DF2's also tested for a magnet, and the other methods have spin only where it found one. Wavenumbers are with the slab held still, so by the reduced mass the stretch of a bond to one of its atoms is too low, by up to about half where that atom is much the lighter. Reactants and products are each at their lowest found, and apart, from runs that aren't among those timed here. Free molecules and solids were relaxed in rev-vdW-DF2 too, in cells and meshes of their own, and each method has one cutoff for them and the slab. Atoms count as bonded within 1.22 times the sum of their covalent radii plus 0.1 Å, and hollows of different stacking aren't told apart.", "search": "The learned potential PET-MAD began 18 scans and 40 guesses with the bonds half made, and refined the lowest, which it also tried at 24 other places. Another learned potential climbed from 32 copies of the lowest tops. A second search began from a low pose of Al(CH3CH(CH2)CH3)2(CH3O)* that DFT had relaxed. DFT tried 5 of the lowest paths, and a lower one may exist. Moves between sites and conformers are taken to be faster than the step. One calculator jumped between all these structures, which is the likely cause of any warning on its trajectory's energy.", "known_errors": ["Against 15 barriers of small molecules on Ru, Rh, Ir and NiAl, derived from measurements (three are those of functionals that match molecular beams, one of them RPBE), the mean absolute error was 0.41 eV (46% of the mean size) in rev-vdW-DF2, 0.50 (55%) in r²SCAN+rVV10, 0.35 (39%) in optB88-vdW and 0.16 (18%) in RPBE. On average rev-vdW-DF2 put the 7 from the gas 0.56 eV (77%) too low, the 5 splittings on the surface 0.29 eV (31%) too low and the 3 recombinations 0.28 eV (22%) too high. In rev-vdW-DF2, 29 differences between them of over 0.2 eV (0.87 on average) were 58% off, and 86% had the right sign. So rev-vdW-DF2 missed our pass mark (0.2 eV and 25%, with differences under 50% off and 85% right in sign). RPBE met it. Trends between faces are barely tested. No measured case had a halogen, a precursor or a large ligand, or was on Mo or a silicide.", "In all 26 whole reactions that were checked against tabulated enthalpies (of metal halides, carbonyls and RuO₄), all four methods put the way from the gaseous precursor to the film too far uphill, by a mean 1.6 to 1.9 eV a molecule (47% to 57% of the mean size). Their spread doesn't show this error, and how it's shared among the steps is unknown.", "A random 162 steps were searched again on PET-MAD alone, about three times as hard and from another seed. In rev-vdW-DF2 its top was over 0.1 eV lower (about 14% of a typical barrier) in 24, and that much higher in 11. Only 10 of the lower ones were converged saddles that lead to the products, and those were at most 0.5 eV lower.", "As a test of the program alone, VASP made r²SCAN+rVV10 single points on the same structures for 1099 steps of smaller fragments without spin. Its barriers differed from our DFT code's by a mean 0.004 eV (0.6% of their mean size), and by at most 0.03."], "outcome": "The top is a saddle that was converged on DFT's forces, with a negative curvature along its mode. DFT relaxations from its two sides gave the structures before and after it. Those could stop at 0.05 eV/Å, so either may be a shelf and no true minimum.", "top_above_the_reactants_eV": {"r²SCAN+rVV10": 0.83, "optB88-vdW": 0.74, "RPBE": 0.62}, "top_above_the_free_molecule_eV": {"r²SCAN+rVV10": -1.58, "optB88-vdW": -1.52, "RPBE": -0.02, "signs": "too near zero to tell"}, "reaction_energy_eV": {"rev-vdW-DF2": 0.07, "r²SCAN+rVV10": 0.14, "optB88-vdW": 0.14, "RPBE": -0.02, "range": "0.16 eV, of values near zero (0.07 eV without RPBE)", "signs": "too near zero to tell"}, "rates": {"about": "By transition-state theory, at kT/h over the highest in free energy of the top and the two sides, with no tunnelling, diffusion or count of equivalent paths. Where two fragments meet, a constant is per site, and is to be multiplied by both coverages. The adsorbate's atoms vibrate harmonically on a rigid slab, with imaginary modes and those under 50 cm⁻¹ raised to that, which understates the entropy of what is loosely bound.", "°C": [200, 300, 400], "forward": {"rev-vdW-DF2_zero_point_change_to_the_top_eV": -0.03, "rev-vdW-DF2_prefactor_over_the_top_at_300_°C_per_s": "1.6e+13", "log10_rate_constant_per_s": {"rev-vdW-DF2": [5.8, 7.1, 8.1], "r²SCAN+rVV10": [4.6, 6.1, 7.2], "optB88-vdW": [5.5, 6.9, 7.9], "RPBE": [6.8, 8.0, 8.8], "range": [2.2, 1.9, 1.6], "range_without_RPBE": [1.2, 1.0, 0.9]}}, "backward": {"rev-vdW-DF2_zero_point_change_to_the_top_eV": -0.01, "rev-vdW-DF2_prefactor_over_the_top_at_300_°C_per_s": "3.9e+12", "log10_rate_constant_per_s": {"rev-vdW-DF2": [5.7, 6.9, 7.7], "r²SCAN+rVV10": [5.2, 6.5, 7.4], "optB88-vdW": [6.1, 7.3, 8.1], "RPBE": [5.7, 7.0, 7.8], "range": [0.9, 0.8, 0.7], "range_without_RPBE": [0.9, 0.8, 0.7]}}, "from_the_gas": {"about": "Of an ideal gas that is trapped at every collision, and then either leaves or takes this step, on 15 sites a nm².", "collisions_per_site_and_s_at_10_Pa": [6200.0, 5600.0, 5200.0], "log10_chance_per_collision": {"rev-vdW-DF2": [0.0, 0.0, 0.0], "r²SCAN+rVV10": [0.0, 0.0, 0.0], "optB88-vdW": [0.0, 0.0, 0.0], "RPBE": [-6.6, -6.5, -6.4], "range": [6.6, 6.5, 6.4], "range_without_RPBE": [0.0, 0.0, 0.0]}}}, "in_rev-vdW-DF2": {"apart": {"Al(CH3CH(CH2)CH3)2(CH3O)*": "Al to 2 Al and 1 Zr; C to 1 Al; O to 1 Al", "Al(CH3CH(CH2)CH3)2*": "Al to 3 Al and 1 Zr; C to 1 Al", "CH3O*": "O to 2 Al"}, "along_the_path": {"before": {"eV_against_the_top_on_the_structures_mesh": -0.64, "parting_Al1–O32_Å": 1.89, "bonded": "Al to 3 Al and 1 Zr; C to 1 Al; O to 1 Al"}, "top": {"eV_against_the_top_on_the_structures_mesh": 0.0, "parting_Al1–O32_Å": 3.01, "bonded": "Al to 3 Al and 1 Zr; C to 1 Al; O to 1 Al"}, "after": {"eV_against_the_top_on_the_structures_mesh": -0.54, "parting_Al1–O32_Å": 3.93, "bonded": "Al to 2 Al and 1 Zr; C to 1 Al; O to 2 Al"}}, "at_the_top": {"bonds_to_the_slab_Å": {"Al1–Al(s)": [2.67, 2.91, 3.02], "Al1–Zr(s)": [2.82], "C2–Al(s)": [2.25], "O32–Al(s)": [1.78]}, "own_bonds_Å": {"Al1–C2": 2.21, "C2–C5": 1.55, "C5–C7": 1.53, "C5–C11": 1.53, "Al1–C15": 2.0, "C15–C18": 1.54, "C18–C20": 1.53, "C18–C24": 1.53, "C28–O32": 1.42}, "bader_charge_e": -1.3, "bader_charges_e": {"Al1": 1.14, "C2": -0.86, "C5": 0.07, "C7": 0.01, "C11": 0.03, "C15": -0.66, "C18": 0.08, "C20": 0.03, "C24": 0.02, "C28": 0.5, "O32": -1.36}, "work_function_eV": {"clean": 4.21, "with_it": 3.99}, "d_band_centre_of_the_bonded_atoms_when_clean_eV": 1.24, "largest_move_of_a_slab_atom_Å": 0.22, "wavenumbers_cm-1": "79i 24 36 52 58 62 71 76 91 104 111 139 143 152 178 206 217 228 244 253 258 288 295 346 366 377 403 425 460 492 560 591 650 792 810 889 899 919 936 938 941 983 1006 1024 1042 1046 1131 1137 1144 1146 1155 1156 1181 1184 1281 1287 1291 1328 1341 1343 1360 1361 1371 1384 1421 1425 1427 1432 1435 1437 1439 1444 1445 1451 1456 2735 2859 2866 2872 2886 2896 2908 2910 2928 2929 2930 2935 2964 2973 2974 2988 2990 2993 2993 3001 3020"}}, "notes": ["Whatever has over nine atoms other than H is in a wider cell than the rest. Each energy is taken against its own cell's clean slab.", "No barrier was sought between the gas and its adsorbed state."], "run_times": ["a search for a fragment's poses with the learned potential PET-MAD (172 atoms): 1,756 s on 16 vCPUs (AMD EPYC).", "a search for a step's saddles with the learned potential PET-MAD, 2 runs (172 atoms): 1,224 to 4,119 s each on 16 vCPUs (AMD EPYC).", "rev-vdW-DF2 search for a saddle and its ends in our DFT code, with the learned potential PET-MAD choosing the steps, 3 runs (172 atoms): 689 to 4,611 s each on 16 vCPUs (AMD EPYC, Intel Xeon).", "rev-vdW-DF2 relaxation of a slab in our DFT code (140 atoms): 65 s on 16 vCPUs (AMD EPYC).", "rev-vdW-DF2 single point on a slab in our DFT code, with a search for lower electronic states, 3 runs (140 to 172 atoms): 54 to 425 s each on 16 vCPUs (AMD EPYC, Intel Xeon).", "r²SCAN+rVV10 single point on a slab in our DFT code, with a search for lower electronic states, 2 runs (140 to 172 atoms): 318 to 588 s each on 16 vCPUs (Intel Xeon).", "optB88-vdW single point on a slab in our DFT code, with a search for lower electronic states, 2 runs (140 to 172 atoms): 87 to 109 s each on 16 vCPUs (AMD EPYC, Intel Xeon).", "RPBE single point on a slab in our DFT code, with a search for lower electronic states, 2 runs (140 to 172 atoms): 33 to 61 s each on 16 vCPUs (AMD EPYC, Intel Xeon).", "searches for saddles and their ends with a learned potential, and not DFT (172 atoms): 32 s on one shared H100.", "rev-vdW-DF2 force constants of an adsorbate by finite differences in our DFT code, 6 runs (172 atoms): 931 to 1,925 s each on 16 vCPUs (AMD EPYC, Intel Xeon)."]}